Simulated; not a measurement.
{"formula": "FrZnCmTe3", "space_group": "Cmcm", "property": "electric field gradients and quadrupole couplings", "method": {"name": "r²SCAN+rVV10", "program": "dft", "known_error": "In our tests on 74 crystals, none a known magnet or with a U, 83 quadrupole couplings lay typically 10% from the measured ones, but small ones can be far off, and in four salts with nearly degenerate d orbitals Fe's Mössbauer splittings were mostly 1.6 to 3 times too large."}, "notes": ["The gradients are for atoms at rest. Vzz is the tensor's principal value of largest size. A coupling is the size of eQVzz/h, for the isotope's tabulated quadrupole moment Q (Stone, IAEA, INDC(NDS)-0833, 2021). A site's number counts its element's sites in the structure's order.", "Spin–orbit coupling is left out, which can move the gradients at and beside Cm and Te. In our tests it moved some heavy elements' by next to nothing, and Bi's in Bi₂Se₃ by over half.", "We haven't compared a gradient at Fr with measurement, so the known error doesn't cover it.", "The gradients are those of the magnetic state, whose order, uneven filling of the orbitals or slight distortion can give a site a gradient or an asymmetry that the structure's symmetry forbids. Where it makes a site's atoms differ, the largest is given. An NQR line leaves out the hyperfine field of that order, which would split it.", "The remaining notes are on the crystal's structure and ground state.", "Nearly all the compounds of Cm and Fr from which the hull is built are copies of like elements' compounds, so a missing competing phase is likelier than usual.", "The gap in r²SCAN+rVV10 is typically 20 to 30% too narrow, by our tests.", "With spin–orbit coupling a gap in r²SCAN+rVV10 is usually too narrow, so it needn't be nearer the real one than the gap without.", "r²SCAN+rVV10 can choose the wrong magnetic order, or give one to a crystal that really has none."], "caution": "The crystal's structure or ground state is in some doubt; see the notes after the results.", "structure": {"cell": {"a": 4.439, "b": 17.046, "c": 11.816}, "sites": [["Fr", "4c", 0, 0.2579, 0.25], ["Zn", "4c", 0, 0.5408, 0.25], ["Cm", "4a", 0, 0, 0], ["Te", "4c", 0, 0.9443, 0.25], ["Te", "8f", 0, 0.3775, 0.5602]], "relaxed_in": "r²SCAN+rVV10", "starting_structure": "a guess, made by putting other elements into another crystal's structure, with its cell estimated from like compounds, by learned potentials and a fit to DFT's volumes"}, "values": {"sites": {"Fr": {"Vzz_1e21_V_per_m2": 9.53, "asymmetry": 0.48}, "Zn": {"Vzz_1e21_V_per_m2": -3.0, "asymmetry": 0.41, "Vzz_axis": "along c", "isotope": "67Zn", "quadrupole_coupling_size_MHz": 8.84, "highest_NQR_line_MHz": 2.57}, "Cm": {"Vzz_1e21_V_per_m2": null}, "Te1": {"Vzz_1e21_V_per_m2": 18.0, "asymmetry": 0.7}, "Te2": {"Vzz_1e21_V_per_m2": 24.4, "asymmetry": 0.05}}}, "ground_state": {"method": "r²SCAN+rVV10", "program": "dft", "energy_above_hull_meV_per_atom": 0, "magnetic_order": "antiferromagnetic"}, "notes_on_the_results": {"notes": ["In 10²¹ V/m², Vzz comes out as +10.2 (asymmetry 0.18) at Cm. That isn't given as a value, since the f shell may be partly filled, and this calculation can't be relied on for which of its orbitals are filled.", "The remaining notes are on the crystal's structure and ground state.", "The ground state's band edges weren't searched for again with spin–orbit coupling, so its gap with that may be too wide."]}, "run_times": {"this_property": ["r²SCAN+rVV10 single point with electric field gradients (24 atoms, 72 k-points, spin-polarised): 96 s on 16 vCPUs (Intel Xeon)."]}}